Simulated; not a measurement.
{"material": "amorphous SiO₂/largely crystalline HfO₂ with an oxide layer of 75% Lu and 25% Rb", "family": "dipole layers between amorphous silica and largely crystalline hafnia", "design": {"dopant": "Rb", "codopant": "Lu", "share": 75}, "added_cations_1e14_per_cm2": {"Lu": 5.44, "Rb": 1.81}, "method": "Learned potentials made this structure. NEP89 quenched the two films, and PET-MAD relaxed them, and then, with every mass set to 25 u, melted the middle of the stack at 5000 K, held it at 3200 K for 4.5 ps, cooled it to 1400 K in 9 ps and then to 100 K, and relaxed it. r²SCAN at 500 eV (PAW, Γ point, dipole correction) then relaxed it for up to 12 steps, towards 0.12 eV/Å. Atoms tagged 0 stayed where the potentials put them, and those tagged 2 moved as one body. The undoped stacks' and crystalline oxides' values were calculated beforehand in the DFT code, with the same PAW files. A threshold shift is the vacuum step of a blank, which is the same stack with a layer of HfO₂, less this stack's.", "check_against_measurements": "This method missed its check: for six elements, differences between mean shifts were 0.32 V off, where 0.25 was allowed and predicting no change gives 0.44. That supports a large change's direction, and not its size. The other quantities are unchecked. No measured shift was compared for Lu. No measured shift was compared for Rb.", "limits": "There is no silicon channel, gate metal or fixed charge, and the layer was put at the interface by hand. The potentials have no explicit long-range electrostatics. PET-MAD's energies favour large dipoles more than r²SCAN's do, so it probably exaggerates differences between layers. The slab's free faces can set its gap. The melt's height is fixed by an assumed volume for each oxide, which the added thickness mostly repeats.", "note": "This is one small glass. Its step scatters from glass to glass by 0.6 to 1.2 V, depending on the layer, so only the mean of many is a prediction. A state's shares are as the DFT code divides it among the atoms, and another division would give other shares.", "zero_of_the_shifts": "The blank only adds HfO₂ to HfO₂, which should shift nothing, yet its vacuum step lies 0.26 ± 0.05 V from that of the stack with no layer, for an unknown cause. So the zero of these shifts is unsure by about that much, and those from the blank were mostly more negative than the measured ones.", "threshold_shift_of_all_cells_V": {"mean": -0.663, "standard_error": 0.092, "cells": 127, "mean_from_the_stack_with_no_layer": -0.401}, "r2SCAN": {"vacuum_step_hafnia_less_silica_eV": -1.175, "slab_gap_eV": 4.456, "highest_filled_state_shares": {"O": 0.94, "Si": 0.0, "Hf": 0.05, "Lu": 0.01, "Rb": 0.0}, "lowest_empty_state_shares": {"O": 0.4, "Si": 0.0, "Hf": 0.59, "Lu": 0.0, "Rb": 0.0}, "threshold_shift_V": 0.628, "largest_force_left_eV_per_angstrom": 0.643, "dopants": {"Lu": {"effective_coordination_number": 4.61, "oxygen_bond_angstrom": 2.175, "share_of_its_oxygens_on_Si": 0.6, "share_of_its_oxygens_on_Hf": 0.6}, "Rb": {"effective_coordination_number": 6.4, "oxygen_bond_angstrom": 2.92, "share_of_its_oxygens_on_Si": 0.62, "share_of_its_oxygens_on_Hf": 0.46}}, "Si_O_Si_bridges": 40, "oxygens_on_one_Si": 16, "O_O_bonds": 0}, "structure_from_the_learned_potentials": {"cell_angstrom": [10.5, 10.5, 29.0], "elements": "O O Si Si O O O O O Si O O O Si Si Si O O Si O Si O O Si O Si O Si O O O O O O O Si Si O Si O Si Si Si O O O Si Si O Si O O O O Si O O Si O O O O O O Si O O O O O Si O Hf O O O O Hf Hf Hf O O O O O Hf O Hf O Hf O O O O Hf Hf O O Hf O O O Hf Hf Hf O O O O Hf O O Hf O O Hf Hf O O O O O O O O Hf O Hf O O O O Hf O O O Hf Hf O Hf O O Hf O Lu Lu Lu O Rb O Lu O O O O Lu O O O Rb Lu O", "tags": "010111000101001111101011001110110110000000100001010000011011101101010011221212221111212121112222121211121222112221121122122111121112122122211212111111111111111111", "positions_angstrom": [[4.548, 9.423, 6.191], [9.553, 3.649, 9.356], [1.286, 8.733, 8.8], [1.601, 1.087, 9.792], [0.935, 5.744, 15.718], [1.488, 10.27, 12.764], [8.358, 1.677, 8.362], [8.595, 7.397, 7.655], [8.01, 4.345, 7.467], [4.59, 5.529, 10.011], [7.079, 8.586, 5.702], [0.118, 1.962, 13.406], [4.397, 6.359, 8.578], [4.321, 5.8, 7.082], [6.163, 7.406, 12.086], [3.759, 1.995, 16.19], [9.175, 8.658, 10.148], [8.664, 4.506, 11.845], [9.51, 4.798, 10.484], [0.946, 1.65, 8.344], [9.354, 7.415, 9.11], [2.76, 8.645, 8.113], [5.854, 1.434, 9.602], [10.253, 1.737, 16.847], [8.089, 6.135, 5.476], [7.242, 4.876, 6.122], [7.202, 8.653, 11.76], [4.441, 2.303, 9.622], [7.095, 6.452, 13.049], [6.336, 0.711, 5.22], [3.105, 1.652, 10.386], [3.182, 5.503, 10.785], [6.229, 2.314, 7.259], [4.846, 8.085, 12.726], [0.978, 1.795, 18.008], [0.662, 1.818, 6.733], [0.393, 9.435, 6.126], [3.767, 2.085, 8.193], [6.037, 2.273, 5.661], [2.039, 2.406, 6.157], [8.977, 3.139, 7.93], [6.831, 1.205, 8.26], [0.278, 0.748, 12.357], [0.237, 0.528, 5.827], [6.647, 10.227, 7.638], [4.456, 2.57, 5.52], [3.451, 2.866, 6.776], [8.839, 8.892, 11.763], [1.895, 8.942, 5.684], [1.83, 5.679, 11.591], [9.952, 2.892, 6.648], [6.951, 3.549, 5.15], [3.434, 4.455, 7.058], [9.718, 8.455, 5.532], [8.378, 7.651, 6.068], [6.955, 4.076, 13.907], [4.858, 3.886, 9.866], [3.227, 8.516, 6.539], [9.318, 10.426, 12.154], [0.559, 5.111, 10.79], [5.109, 2.617, 15.629], [3.613, 6.975, 6.211], [3.722, 2.005, 17.877], [5.691, 6.385, 10.848], [6.135, 9.835, 6.141], [8.804, 6.104, 9.852], [0.512, 7.299, 8.977], [9.537, 7.955, 12.871], [0.296, 9.447, 7.739], [5.799, 5.492, 6.516], [7.989, 5.085, 13.235], [1.595, 9.921, 9.879], [1.356, 0.011, 22.32], [5.191, 8.766, 21.841], [6.447, 1.755, 18.344], [10.487, 0.015, 23.793], [0.606, 6.986, 20.108], [9.193, 1.761, 23.421], [1.355, 7.011, 22.319], [9.193, 8.76, 23.423], [3.748, 3.503, 19.83], [3.405, 0.466, 15.855], [3.815, 10.436, 19.428], [9.303, 5.267, 14.268], [5.236, 7.014, 23.799], [7.33, 7.022, 18.285], [8.048, 0.011, 23.849], [2.322, 3.566, 18.299], [2.468, 1.761, 22.037], [10.314, 5.116, 19.776], [8.742, 8.479, 18.635], [8.687, 5.514, 18.66], [10.488, 7.014, 23.794], [8.047, 3.512, 23.848], [3.94, 8.76, 23.424], [6.604, 7.012, 22.326], [3.243, 5.29, 17.982], [10.44, 5.267, 21.836], [7.564, 3.522, 18.581], [7.716, 1.762, 22.037], [3.852, 7.034, 20.002], [9.064, 3.376, 19.959], [4.755, 5.31, 19.683], [1.355, 3.512, 22.32], [4.834, 8.705, 19.716], [8.047, 7.01, 23.85], [5.236, 0.013, 23.798], [7.716, 5.262, 22.036], [8.573, 6.961, 16.457], [4.912, 1.715, 19.683], [7.718, 8.761, 22.037], [5.236, 3.513, 23.8], [3.94, 5.261, 23.426], [0.523, 4.665, 17.966], [4.466, 6.136, 15.547], [3.941, 1.76, 23.426], [7.534, 10.453, 18.499], [6.471, 6.98, 20.141], [10.441, 8.766, 21.837], [5.19, 5.266, 21.842], [6.265, 3.588, 20.163], [10.487, 3.513, 23.792], [2.795, 3.512, 23.848], [6.174, 8.751, 18.179], [10.464, 0.395, 16.037], [10.285, 1.702, 19.772], [1.148, 3.484, 20.142], [6.605, 0.01, 22.326], [6.247, 10.48, 20.204], [0.721, 8.987, 17.885], [10.165, 3.092, 15.973], [2.796, 0.011, 23.848], [2.868, 6.736, 16.404], [10.44, 1.766, 21.835], [2.469, 8.762, 22.033], [1.101, 0.048, 20.182], [9.192, 5.261, 23.422], [6.604, 3.512, 22.326], [5.189, 1.767, 21.842], [9.57, 5.157, 16.463], [3.453, 8.317, 17.466], [2.795, 7.011, 23.847], [10.424, 8.892, 19.717], [2.468, 5.262, 22.035], [2.492, 10.21, 17.676], [5.883, 4.537, 15.651], [9.595, 8.959, 16.48], [2.518, 3.075, 15.996], [5.552, 9.011, 15.396], [9.065, 0.097, 19.861], [1.085, 3.464, 14.42], [1.695, 4.982, 13.061], [8.99, 1.791, 17.938], [6.075, 5.298, 18.073], [1.688, 7.252, 11.992], [2.809, 8.722, 12.982], [0.556, 1.513, 10.928], [7.815, 4.067, 16.636], [2.086, 7.901, 14.78], [7.909, 1.548, 14.3], [0.475, 6.75, 13.816], [7.886, 10.089, 16.593]]}, "structure_after_r2SCAN": {"cell_angstrom": [10.5, 10.5, 29.0], "elements": "O O Si Si O O O O O Si O O O Si Si Si O O Si O Si O O Si O Si O Si O O O O O O O Si Si O Si O Si Si Si O O O Si Si O Si O O O O Si O O Si O O O O O O Si O O O O O Si O Hf O O O O Hf Hf Hf O O O O O Hf O Hf O Hf O O O O Hf Hf O O Hf O O O Hf Hf Hf O O O O Hf O O Hf O O Hf Hf O O O O O O O O Hf O Hf O O O O Hf O O O Hf Hf O Hf O O Hf O Lu Lu Lu O Rb O Lu O O O O Lu O O O Rb Lu O", "tags": "010111000101001111101011001110110110000000100001010000011011101101010011221212221111212121112222121211121222112221121122122111121112122122211212111111111111111111", "positions_angstrom": [[4.548, 9.423, 6.191], [9.604, 3.637, 9.345], [1.286, 8.733, 8.8], [1.553, 1.046, 9.787], [0.499, 5.296, 15.491], [1.164, 10.143, 12.714], [8.358, 1.677, 8.362], [8.595, 7.397, 7.655], [8.01, 4.345, 7.467], [4.384, 5.463, 9.974], [7.079, 8.586, 5.702], [-0.339, 1.843, 13.179], [4.397, 6.359, 8.578], [4.321, 5.8, 7.082], [5.869, 7.313, 12.097], [3.294, 1.325, 15.826], [9.096, 8.466, 10.238], [8.178, 4.395, 11.624], [9.277, 4.729, 10.486], [0.946, 1.65, 8.344], [9.343, 7.339, 9.104], [2.76, 8.645, 8.113], [5.835, 1.427, 9.6], [9.754, 1.221, 16.454], [8.089, 6.135, 5.476], [7.242, 4.876, 6.122], [6.984, 8.489, 11.745], [4.398, 2.264, 9.637], [6.782, 6.332, 13.062], [6.336, 0.711, 5.22], [3.04, 1.631, 10.385], [2.849, 5.386, 10.506], [6.229, 2.314, 7.259], [4.56, 8.026, 12.703], [0.479, 1.137, 17.62], [0.662, 1.818, 6.733], [0.393, 9.435, 6.126], [3.767, 2.085, 8.193], [6.037, 2.273, 5.661], [2.039, 2.406, 6.157], [8.977, 3.139, 7.93], [6.831, 1.205, 8.26], [-0.023, 0.61, 12.228], [0.237, 0.528, 5.827], [6.647, 10.227, 7.638], [4.456, 2.57, 5.52], [3.451, 2.866, 6.776], [8.609, 8.729, 11.791], [1.895, 8.942, 5.684], [1.713, 5.565, 11.601], [9.952, 2.892, 6.648], [6.951, 3.549, 5.15], [3.434, 4.455, 7.058], [9.718, 8.455, 5.532], [8.378, 7.651, 6.068], [6.46, 3.855, 13.637], [4.76, 3.85, 9.9], [3.227, 8.516, 6.539], [9.046, 10.272, 12.04], [0.178, 5.184, 11.151], [4.627, 1.984, 15.25], [3.613, 6.975, 6.211], [3.218, 1.268, 17.492], [5.4, 6.28, 10.909], [6.135, 9.835, 6.141], [8.707, 6.016, 9.724], [0.512, 7.299, 8.977], [9.245, 7.868, 13.028], [0.296, 9.447, 7.739], [5.799, 5.492, 6.516], [7.546, 4.874, 13.074], [1.596, 9.892, 9.885], [0.725, -0.714, 21.975], [4.56, 8.04, 21.496], [5.94, 1.013, 18.015], [9.857, -0.71, 23.448], [0.049, 6.29, 19.767], [8.562, 1.036, 23.075], [0.724, 6.286, 21.974], [8.562, 8.034, 23.078], [3.186, 2.779, 19.466], [2.917, -0.213, 15.424], [3.199, 9.792, 19.134], [8.905, 4.942, 14.04], [4.605, 6.289, 23.454], [6.772, 6.321, 17.976], [7.417, -0.714, 23.503], [1.8, 2.885, 17.967], [1.837, 1.036, 21.691], [9.749, 4.415, 19.443], [8.055, 7.705, 18.638], [8.142, 4.816, 18.333], [9.858, 6.289, 23.448], [7.417, 2.787, 23.502], [3.309, 8.035, 23.079], [5.974, 6.286, 21.98], [2.724, 4.617, 17.649], [9.81, 4.542, 21.49], [7.023, 2.801, 18.219], [7.085, 1.036, 21.692], [3.243, 6.291, 19.703], [8.484, 2.684, 19.633], [4.212, 4.613, 19.36], [0.725, 2.786, 21.974], [4.156, 7.993, 19.342], [7.416, 6.285, 23.504], [4.605, -0.712, 23.452], [7.086, 4.537, 21.691], [8.011, 6.404, 16.242], [4.377, 1.003, 19.336], [7.088, 8.036, 21.692], [4.606, 2.788, 23.454], [3.309, 4.536, 23.08], [0.04, 4.063, 17.662], [3.96, 5.676, 15.377], [3.31, 1.035, 23.081], [6.972, 9.654, 18.235], [5.829, 6.183, 19.806], [9.81, 8.041, 21.491], [4.559, 4.541, 21.496], [5.7, 2.857, 19.81], [9.857, 2.788, 23.446], [2.164, 2.787, 23.502], [5.59, 8.019, 17.882], [9.912, -0.07, 15.558], [9.731, 1.03, 19.398], [0.576, 2.769, 19.794], [5.974, -0.715, 21.98], [5.632, 9.757, 19.871], [0.028, 8.402, 17.486], [9.758, 2.627, 15.674], [2.165, -0.714, 23.502], [2.344, 6.176, 16.251], [9.81, 1.041, 21.489], [1.838, 8.037, 21.688], [0.519, -0.647, 19.811], [8.561, 4.536, 23.076], [5.973, 2.787, 21.98], [4.558, 1.042, 21.496], [9.043, 4.597, 16.192], [2.903, 7.725, 17.404], [2.164, 6.286, 23.501], [9.841, 8.188, 19.36], [1.837, 4.537, 21.69], [1.868, 9.598, 17.39], [5.324, 3.98, 15.407], [9.132, 8.458, 15.825], [2.078, 2.434, 15.678], [5.202, 8.345, 15.269], [8.502, -0.543, 19.501], [0.776, 3.184, 14.192], [1.718, 4.714, 12.977], [8.513, 1.25, 17.547], [5.527, 4.545, 17.712], [1.606, 7.108, 12.091], [2.496, 8.711, 13.246], [0.408, 1.39, 10.844], [7.321, 3.46, 16.27], [1.547, 7.574, 14.81], [7.396, 1.227, 13.936], [0.15, 6.406, 13.63], [7.427, 9.39, 16.344]]}, "run_times": ["melt and quench of 2 cells with the learned potential PET-MAD, 64 runs (162 atoms): 2,003 to 5,338 s each on 4 vCPUs (AMD EPYC, Intel Xeon).", "r²SCAN relaxation, 128 runs (162 atoms): 145 to 901 s each on 16 vCPUs (AMD EPYC, Intel Xeon).", "HSE06 single point, 4 runs (162 atoms): 586 to 920 s each on 16 vCPUs (AMD EPYC, Intel Xeon)."]}